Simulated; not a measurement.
{"formula": "Ba4Si2Te5Se3", "space_group": "P1", "property": "relaxed structure and formation energy", "method": {"name": "r²SCAN+rVV10", "program": "dft", "known_error": "On compounds with a large volume per atom in our tests, it missed measured formation enthalpies by 0.06 eV per atom and volumes by 1.7% on average. Its competing phases and elements may have used any of our builds. Put on one zero, their energies agreed within 0.13 meV per atom in nine of ten, but about one magnetic run in fifty ended in another state."}, "notes": ["A learned potential took the relaxation's first steps, and DFT finished it. No distortion of lower symmetry was looked for, except any that an order of spins or orbitals brings, so the crystal may be unstable against one.", "The values with spin–orbit coupling rest on a further run, with no atom moved. All the others leave it out.", "The hull is built from a list of measured and predicted phases of these elements, in the same method. Most of those were relaxed by a learned potential and then loosely by DFT, which in a few left the potential's cell as it was.", "A label such as Ba1 counts that element's sites, in the structure's order.", "Our list of phases has no other structure of this formula, so none was compared.", "The gap in r²SCAN+rVV10 is typically 20 to 30% too narrow, by our tests.", "With spin–orbit coupling a gap in r²SCAN+rVV10 is usually too narrow, so it needn't be nearer the real one than the gap without."], "values": {"formation_energy_eV_per_atom": -1.46, "energy_above_hull_meV_per_atom": 7, "cohesive_energy_eV_per_atom": 4.26, "band_gap_eV": 1.77, "gap_is_direct": true, "least_direct_gap_eV": 1.77, "density_g_per_cm3": 5.13, "volume_Å3_per_atom": 34.25, "magnetic_order": "none", "formation_energy_with_spin_orbit_eV_per_atom": -1.455, "band_gap_with_spin_orbit_eV": 1.63, "least_direct_gap_with_spin_orbit_eV": 1.63, "dimensions_of_bonding": 3, "is_polar": true, "nearest_neighbours_Å": {"Si–Se": 2.26, "Si–Te": 2.49, "Ba–Se": 3.29}, "neighbours": {"Ba1 and Ba4": "3 Se at 3.33 to 3.50 Å, 6 Te at 3.46 to 4.10 Å and 2 Si at 3.79 to 4.08 Å", "Ba2 and Ba3": "3 Se at 3.29 to 3.42 Å and 5 Te at 3.44 to 3.86 Å [1 more Te at 4.57 to 4.58 Å]", "Si1": "1 Se at 2.26 Å and 3 Te (1 at 2.49, 1 at 2.51 and 1 at 2.52 Å) [SiSeTe₃ tetrahedron, angles 104 to 120°]", "Si2": "2 Se at 2.27 and 2.28 Å and 2 Te at 2.51 Å [SiSe₂Te₂ tetrahedron, angles 105 to 118°]", "Te1, Te3 and Te4": "1 Si at 2.49 to 2.51 Å and 4 Ba at 3.44 to 3.86 Å", "Te2 and Te5": "1 Si at 2.51 to 2.52 Å and 5 Ba at 3.58 to 4.10 Å", "Se1, Se2 and Se3": "1 Si at 2.26 to 2.28 Å and 4 Ba at 3.29 to 3.50 Å"}, "lowest_mixture_of_other_formulas": [{"formula": "Ba2SiTe2Se2", "space_group": "P2_1/m", "share_of_atoms": 0.75, "formation_energy_eV_per_atom": -1.529, "structure_is_from": "OQMD"}, {"formula": "Ba2Si2Te5", "space_group": "Pna2_1", "share_of_atoms": 0.107, "formation_energy_eV_per_atom": -1.046, "structure_is_by_analogy": true}, {"formula": "Ba2SiTe5", "space_group": "Pnma", "share_of_atoms": 0.095, "formation_energy_eV_per_atom": -1.136, "structure_is_by_analogy": true}, {"formula": "BaTe", "space_group": "Fm-3m", "share_of_atoms": 0.048, "formation_energy_eV_per_atom": -2.114, "structure_is_from": "the Materials Project"}], "energy_above_that_mixture_meV_per_atom": 7}, "structure": {"cell": {"a": 7.277, "b": 7.364, "c": 9.447, "alpha": 71.27, "beta": 89.91, "gamma": 89.97}, "sites": [["Ba", "1a", 0, 0, 0], ["Ba", "1a", 0.0003, 0.9572, 0.5092], ["Ba", "1a", 0.4804, 0.4639, 0.3772], ["Ba", "1a", 0.4864, 0.4251, 0.9035], ["Si", "1a", 0.487, 0.0049, 0.7416], ["Si", "1a", 0.9902, 0.4149, 0.1545], ["Te", "1a", 0.4928, 0.8086, 0.5677], ["Te", "1a", 0.494, 0.8429, 0.0202], ["Te", "1a", 0.754, 0.2279, 0.6791], ["Te", "1a", 0.9918, 0.6124, 0.3273], ["Te", "1a", 0.9946, 0.5866, 0.8785], ["Se", "1a", 0.2387, 0.216, 0.2095], ["Se", "1a", 0.2412, 0.2033, 0.6866], ["Se", "1a", 0.7433, 0.2169, 0.2097]], "relaxed_in": "r²SCAN+rVV10", "before_relaxation": {"source": "a guess, made by putting other elements into another crystal's structure, and relaxing or resizing it with learned potentials", "space_group": "P1", "cell": {"a": 7.318, "b": 7.519, "c": 9.407, "alpha": 71.94, "beta": 89.94, "gamma": 89.96}, "sites": [["Ba", "1a", 0, 0, 0], ["Ba", "1a", 0.0012, 0.9604, 0.5059], ["Ba", "1a", 0.479, 0.4678, 0.3785], ["Ba", "1a", 0.4879, 0.4307, 0.9016], ["Si", "1a", 0.4883, 0.0068, 0.74], ["Si", "1a", 0.9898, 0.4192, 0.1545], ["Te", "1a", 0.4917, 0.8071, 0.5689], ["Te", "1a", 0.4952, 0.8468, 0.018], ["Te", "1a", 0.7523, 0.2275, 0.6771], ["Te", "1a", 0.9925, 0.6188, 0.3254], ["Te", "1a", 0.9947, 0.5879, 0.8794], ["Se", "1a", 0.2369, 0.2244, 0.2087], ["Se", "1a", 0.2424, 0.1992, 0.6863], ["Se", "1a", 0.7444, 0.2257, 0.2094]]}}, "notes_on_the_results": {"notes": ["Through their 6 Te and 3 Se, Ba1 and Ba4 each share faces with 4 Ba and 1 Si, edges with 4 Ba and 3 Si, and corners with 9 Ba. Through their 5 Te and 3 Se, Ba2 and Ba3 each share faces with 2 Ba, edges with 6 Ba and 3 Si, and corners with 7 Ba and 2 Si. Through its 3 Te and 1 Se, Si1 shares a face with 1 Ba, edges with 6 Ba, and corners with 2 Ba. Through its 2 Te and 2 Se, Si2 shares a face with 1 Ba, edges with 6 Ba, and corners with 2 Ba.", "The formation energy is relative to bcc Ba, diamond Si, trigonal Te and trigonal Se.", "The relaxed crystal is itself among the listed phases, one built by analogy with a form of Ba₄Ge₂Te₅Se₃.", "No moments survive from a start with parallel spins.", "The band gap is direct, at Γ. The conduction bands are as low at a point near k = (0, −0.21, 0.05), to within 0.01 eV. Here k is in the reciprocal axes of the conventional cell."]}, "run_times": {"relaxation_and_ground_state": ["The learned potential PET-MAD, first guess at the structure, which DFT may not use (14 atoms): 20 s on 4 vCPUs (AMD EPYC).", "r²SCAN+rVV10 single point, 2 runs (14 atoms): 16 s (24 k-points, spin-polarised) and 26 s (90 k-points) on 16 vCPUs (AMD EPYC).", "r²SCAN+rVV10 single point (14 atoms, 18 k-points): 20 s on 4 vCPUs (AMD EPYC).", "r²SCAN+rVV10 relaxation (14 atoms, 24 k-points, 7 steps): 24 s on 16 vCPUs (AMD EPYC).", "r²SCAN+rVV10 single point with band energies, 2 runs (14 atoms, 24 k-points): 11 s (bands at 16 k-points) and 47 s (bands at 106 k-points) on 16 vCPUs (AMD EPYC).", "r²SCAN+rVV10+SOC single point with band energies, 2 runs (14 atoms, 18 k-points): 31 s (with a search for the band edges over many further k-points) and 45 s (bands at 11 k-points) on 16 vCPUs (AMD EPYC).", "Together these used 56 vCPU-minutes."]}}